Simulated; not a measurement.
{"material": "amorphous Ti₆₀Al₃₁Hf₉ oxide", "family": "amorphous high-κ oxides", "design": {"base": "Ti", "second": "Hf", "second_percent": 9, "third": "Al", "third_percent": 31, "fourth": null, "fourth_percent": 0, "nitrogen": 0}, "nominal_atomic_percent": {"Al": 10.9, "Hf": 3.16, "O": 64.85, "Ti": 21.09}, "method": "The learned potential PET-MAD-S 1.6 cooled 6 melts of about 100 atoms (starting temperature 3000 to 3300 K) at 67 to 73 K/ps, with its pressure corrected to DFT's, to 45% of their starting temperature, and then to 300 K in a few ps. r²SCAN+rVV10 then relaxed each glass's atoms and volume at 0 K. Springs kept the hot anions from pairing. So fast a quench leaves more disorder than a real glass has, and the composition may really crystallise or unmix. VASP then calculated the cells in r²SCAN+rVV10 at one k-point, without spin. A cell counts as relaxed if no force is over 0.15 eV/Å. A learned potential proposes how the ions follow a strain or a field, and directions in which it slides are pinned. That can leave one cell's modulus a fifth too high. The moduli are Voigt's averages, an upper bound. Neighbours are counted within 1.32 times the cation's usual distance to its three nearest anions, and their means are over the cations. The mean bond length averages each kind of bond's median. The formation energy is from the elements' crystals and molecules, whose runs had their own cutoff and k-meshes, with no correction. The electrons' responses are plain r²SCAN's. The spectrum is of independent electrons on a finer mesh, with the empty bands raised by HSE06's shift. Tauc's line is fitted where α is 30,000 to 200,000 per cm, and no gap is given where it ends well below the cells' lowest transitions. The index is at 633 nm, from ε∞ in a finite field, with that spectrum's dispersion.", "check_against_measurements": {"summary": "Against measurements on dense films and bulk glasses of oxides and oxynitrides, this method's mean error, and its root-mean-square error in a change, were: density 1% low and 5% (45 cases); Young's modulus 18% low and 21% (29 cases); index 1% high and 3% (34 cases); dielectric constant κ 3% low and 37% (76 cases); Tauc gap 13% low and 23% (31 cases, and 1 with no value). Over amorphous materials of all sorts, they were 1% high and 2% for 50 bond lengths, and 1% high and 13% for 53 coordination numbers. No formation energy or thermal conductivity was compared.", "properties": {"density": {"bar": "met", "least_change_taken_as_resolved": "12%"}, "Young's modulus": {"bar": "missed, with an error in a change of 21% (23% among films), against a bar of 11% and 64% for predicting no change", "least_change_taken_as_resolved": "26%"}, "refractive index": {"bar": "missed, with an error in a change of 4.1% among films, against a bar of 3.5% and 19% for predicting no change", "least_change_taken_as_resolved": "7%"}, "dielectric constant κ": {"bar": "missed, with an error in a change of 37% (45% among films), against a bar of 15% and 90% for predicting no change", "least_change_taken_as_resolved": "57%"}, "Tauc gap": {"bar": "missed, with an error in a change of 23%, against a bar of 9% and 39% for predicting no change", "least_change_taken_as_resolved": "26%"}, "mean bond length": {"bar": "missed, with an error in a change of 2.7% among films, against a bar of 2% and 22% for predicting no change", "least_change_taken_as_resolved": "4%"}, "mean coordination number": {"bar": "missed, with an error in a change of 13% (15% among films), against a bar of 10% and 69% for predicting no change", "least_change_taken_as_resolved": "17%"}}}, "density_g_per_cm3": {"mean": 4.227, "standard_error": 0.043, "cells": 6}, "youngs_modulus_gpa": {"mean": 139.005, "standard_error": 4.045, "cells": 6}, "refractive_index": {"mean": 2.165, "standard_error": 0.021, "cells": 4}, "static_dielectric_constant": {"mean": 19.89, "standard_error": 1.29, "cells": 4}, "tauc_gap_ev": {"mean": 4.145, "standard_error": 0.04, "cells": 4}, "mean_coordination": {"mean": 5.332, "standard_error": 0.046, "cells": 6}, "mean_bond_length_angstrom": {"mean": 1.924, "standard_error": 0.003, "cells": 6}, "formation_energy_ev_per_atom": {"mean": -3.314, "standard_error": 0.004, "cells": 6}, "reuss_lower_bound_on_youngs_modulus_gpa": 114.226, "neighbours": {"Al": {"O": {"number": 4.636, "median_distance_angstrom": 1.809}}, "Hf": {"O": {"number": 6.474, "median_distance_angstrom": 2.114}}, "O": {"Al": {"number": 0.787, "median_distance_angstrom": 1.809}, "Hf": {"number": 0.316, "median_distance_angstrom": 2.114}, "Ti": {"number": 1.789, "median_distance_angstrom": 1.941}}, "Ti": {"O": {"number": 5.524, "median_distance_angstrom": 1.941}}}, "spectrum": {"note": "Near and below the gap it includes the defect states that so fast a quench leaves.", "photon_energy_ev": [3.1, 3.6, 4.1, 4.6, 5.1, 5.6, 6.1, 6.6, 7.1], "epsilon_2": [0.0, 0.0, 0.017, 0.66, 2.414, 4.371, 5.209, 4.816, 4.559]}, "notes_on_the_results": {"remarks": ["HSE06's highest filled and lowest empty levels at Γ, which may be a defect's, lie 4.03, 4.12, 4.37, 4.09 eV apart in the cells. It puts the six levels on each side of the gap 1.23 eV further apart, on average, than r²SCAN does.", "Tauc's line is fitted to the cells' mean r²SCAN spectrum of independent electrons, raised by that much, where α is 30,000 to 200,000 cm⁻¹. α first reaches 10,000 cm⁻¹ at 4.35 eV and 100,000 cm⁻¹ at 4.80 eV.", "The cells' own indices are 2.218, 2.142, 2.177, 2.123, and those cells' mean density is 4.236 g/cm³."]}, "run_times": ["melt and quench on the learned potential PET-MAD-S 1.6 (with VASP's single points, to correct its pressure), 6 runs (97 to 102 atoms): 3,142 to 4,219 s each on 4 vCPUs (Intel Xeon).", "r²SCAN+rVV10 relaxation in VASP, 6 runs (97 to 102 atoms): 366 to 2,644 s each on 16 vCPUs (AMD EPYC).", "r²SCAN response to a field in VASP, 4 runs (97 to 102 atoms): 1,403 to 1,726 s each on 16 vCPUs (AMD EPYC).", "r²SCAN+rVV10 force constants in VASP, 4 runs (97 to 102 atoms): 705 to 1,036 s each on 16 vCPUs (AMD EPYC, Intel Xeon).", "r²SCAN+rVV10 elastic constants in VASP, 6 runs (97 to 102 atoms): 1,034 to 2,030 s each on 16 vCPUs (AMD EPYC).", "HSE06 levels in VASP, 4 runs (97 to 102 atoms): 170 to 278 s each on 16 vCPUs (AMD EPYC).", "r²SCAN optical spectrum in VASP, 4 runs (97 to 102 atoms): 388 to 1,734 s each on 16 vCPUs (AMD EPYC, Intel Xeon)."]}